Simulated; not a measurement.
{"formula": "Sc4InGeC2", "space_group": "P-6m2", "property": "optical response and colour of a metal", "method": {"name": "r²SCAN", "program": "dft", "known_error": "In our tests on 21 metals, its reflectance near 633 nm missed the measured one by 4 percentage points in the median, but by 19 to 28 in copper, TiN and AuAl₂, and in an earlier test by 38 in VN."}, "notes": ["The spectrum is that of independent particles, without local fields or spin–orbit coupling. The free electrons' damping isn't calculated, but taken as 0.1 eV. The transitions between bands are smeared by 0.1 eV, and their lifetimes, which would smooth peaks and dips, are left out.", "The lowest plasmon is taken as the first energy at which ε₁ rises through zero with an ε₂ under 2, or under 5 if that zero is sharp. The strongest peak of energy loss can lie far higher. Over 8 eV ε₁ often grazes zero, so the plasmon can be many eV wide, and another zero could have counted. Its energy hasn't been tested against measurement."], "values": {"unscreened_plasma_energy_of_free_electrons_eV": 4.4, "least_unscreened_plasma_energy_over_polarisations_eV": 0.26, "polarisation_of_plasmon_and_onset": "across c", "lowest_plasmon_eV": 12.87, "interband_onset_eV": null, "reflectance_percent": {"450 nm": 41, "550 nm": 51, "633 nm": 57, "650 nm": 58}, "permittivity_at_633_nm": {"ε1": -3.1, "ε2": 14}, "dip_in_reflectance": {"wavelength_nm": 410, "reflectance_percent": 36}, "interband_ε2": {"0.5 eV": 9.1, "0.75 eV": 9.9, "1 eV": 17, "1.25 eV": 17, "1.5 eV": 20, "2 eV": 13, "3 eV": 8.5, "5 eV": 7.6}, "plasmonic_quality_−ε1/ε2_at_633_nm": 0.22, "colour_CIELAB": {"L*": 77, "a*": 1, "b*": 11, "C*": 11}, "sunlight_absorbed_by_an_opaque_piece_percent": 47, "daylight_through_a_10_nm_film_percent": 33, "width_of_hyperbolic_range_eV": 0.52, "absorption_of_a_small_sphere_in_water_um2_per_um3": {"400 to 700 nm": 20, "700 to 1350 nm": 5.4}, "mean_interband_ε2_from_800_to_2500_nm": 14}, "structure": {"cell": {"a": 3.333, "c": 14.641}, "sites": [["Sc", "2g", 0, 0, 0.3467], ["Sc", "2h", "1/3", "2/3", 0.1789], ["In", "1a", 0, 0, 0], ["Ge", "1d", "1/3", "2/3", 0.5], ["C", "2i", "2/3", "1/3", 0.262]], "relaxed_in": "r²SCAN", "starting_structure": "a calculated one from the Open Quantum Materials Database"}, "ground_state": {"method": "r²SCAN", "program": "dft", "energy_above_hull_meV_per_atom": 15, "magnetic_order": "none"}, "notes_on_the_results": {"notes": ["A reflectance is a flat surface's at normal incidence, and the colour is that of its mirror reflection in daylight. They and ε are means over polarisations. The film is free-standing, and the sunlight is AM1.5G. The sphere is far smaller than the wavelength, and a value for a range is a mean over photon energy. The dip is the lowest clear local minimum from 390 to 750 nm, and its place is only rough.", "The crystal is so anisotropic that the film is calculated from the whole tensor of ε, and not from its mean. The film's value is the daylight that passes through flat grains which are much wider than the wavelength, averaged over all their orientations, for unpolarised light that falls face on. A single crystal 10 nm thick would pass 31 to 36%, depending on its orientation. A film whose grains are far smaller than its thickness would pass 33%, by Bruggeman's effective medium. We haven't tested either model of the grains against a measured film, and grains of a size between them can give a value outside both.", "The free electrons' plasma energy is 4.40 eV (5.4 across c and 0.3 along c). The plasmon is given for light polarised across c, where the crystal conducts best. That polarisation's ε₁ first rises through zero at 1.35 eV, but with an ε₂ of 19 that is too damped to count as a plasmon. The lowest zero that is sharp, or has little loss, is the plasmon at 12.87 eV.", "Up to 8 eV, the mean ε₂ of the transitions between bands has local peaks of 24 at 1.6 eV and 7.6 at 6.2 eV. For light polarised across c, the ε₂ of the transitions between bands is already over 1 at 0.3 eV, the lowest energy that is looked at, so no onset is given. A clear window, in which it stays under 1 just above the plasmon, is looked for only where the plasmon lies under 5 eV.", "At 633 nm, by axis, ε is −11 + 15i across c and 12 + 12i along c. Depending on the polarisation, it reflects 66% across c and 40% along c, a contrast of 26 points.", "The absorption of a small sphere of it in water has no strong, clear peak between 0.5 and 5 eV, but rises to 66 μm² per μm³ by 5 eV. The sphere's plasmon needs ε₁ near −3.5 and a small ε₂.", "From 0.3 eV, the lowest energy that is looked at, to 0.82 eV the crystal is hyperbolic: ε₁ is negative for one polarisation and positive for another, and in both larger in size than ε₂. The loss matters least at 0.45 eV, where ε is −119 + 40i across c and 25 + 8.0i along c. Its upper end is set by the negative ε₁, and just beyond it ε is −16 + 17i across c."]}, "run_times": {"this_property": ["r²SCAN single point with independent-particle optics (8 atoms, 507 k-points, 104 bands, k·p interpolation between the k-points): 71 s on 4 vCPUs (AMD EPYC)."]}}